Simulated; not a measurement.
{"material": "amorphous Ti₀.₉P₀.₁O₂.₀₅ on GaN", "family": "amorphous insulators on GaN and silicon carbide", "design": {"channel": "GaN", "host": "Ti", "guest": "P", "share": 0.1, "nitrogen": 0}, "what": "one periodic stack of amorphous Ti₀.₉P₀.₁O₂.₀₅ and GaN(0001), with two interfaces", "formula": "Ga120Ti32H18N120O83P4", "method": "Quenched from the melt with the learned potential PET-MAD, and partly relaxed in r²SCAN with the channel's inner planes held. The barriers use this stack's line-up, HSE06 edges for the channel, and dielectric-dependent PBE0 edges for the vibrating glass. The channel is two mirrored halves, whose backs are capped with hydrogen and face each other across a gap.", "check_against_measurements": {"summary": "Barriers for holes were compared with 18 photoemission values from three groups, mostly of simple oxides on GaN. A change of insulator within one group's values was 0.63 eV off, against 1.03 eV for predicting no change, but among the metal oxides alone it was hardly better than predicting no change. Barriers for electrons failed the same check (1.6 eV off, no better than no change), and oxynitrides, the interface's own dipole and the other properties are unchecked.", "properties": {"barrier for holes": {"bar": "missed, with an error in a change of 0.63 eV, where 0.5 was allowed and predicting no change gives 1.03", "least_change_taken_as_resolved": "0.65 eV"}}, "failed": {"barrier for electrons": "an error in a change of 1.63 eV, against a bar of 0.50 and 1.60 for predicting no change"}}, "known_limit": "Against 12 measured cases on GaN and SiC, ten of this method's conduction edges were within about 0.8 eV, as often high as low. MgO's was about 3 eV too low, and that of an oxide of Al and Ti 1.5 eV too high. So a change in the barrier for electrons between insulators was no better than predicting none.", "caveats": ["By our own rule, a cell is partly crystallised if its cations' strongest Bragg peak is over half a perfect crystal's. Glassy ones have 0.15 to 0.4 of it, and some lie between.", "The hybrid's gaps of these glasses can miss those of real films by about 2 eV either way. Silica's is 9.9 eV against a measured 8.9 (Afanas'ev and Stesmans, 2000), and MgO's barriers on GaN are 2.3 eV for holes and 0.1 for electrons, against a measured 1.2 and 2.8 (Supardan and colleagues, 2019)."], "against_photoemission": "This very pair wasn't compared. In the check's TiO₂ on GaN, the insulator's conduction edge over the channel's valence edge is 0.53 eV above one group's measured value, and the barrier for holes is 0.34 eV above one group's measured value. This design may miss by another amount.", "quench_ps": 13.8, "partly_crystallised": false, "strongest_bragg_peak_of_the_cations": 0.365, "barriers_ev": {"electrons": 0.713, "holes": 1.244}, "r2scan_gap_at_one_k_point_ev": 2.216, "largest_force_left_ev_angstrom": 0.103, "structure_from_learned_potential": {"lattice_angstrom": [[9.567, 5.524, 0.0], [-9.567, 5.524, 0.0], [0.0, 0.0, 45.971]], "sites_fractional": [["Ga", 0.9992, 0.5046, 0.6088], ["Ga", 0.1603, 0.8348, 0.6113], ["Ga", 0.0001, 0.0029, 0.6101], ["Ga", 0.1623, 0.3367, 0.612], ["Ga", 0.3343, 0.6729, 0.6131], ["Ga", 0.3336, 0.1734, 0.6086], ["Ga", 0.4974, 0.5008, 0.6098], ["Ga", 0.662, 0.8326, 0.6126], ["Ga", 0.5011, 0.0031, 0.609], ["Ga", 0.6641, 0.3357, 0.6089], ["Ga", 0.8305, 0.6695, 0.6091], ["Ga", 0.8339, 0.1747, 0.6098], ["N", 0.1686, 0.6731, 0.5973], ["N", 0.3303, 0.0013, 0.5976], ["N", 0.1639, 0.1712, 0.5965], ["N", 0.3304, 0.5035, 0.598], ["N", 0.5001, 0.8354, 0.5963], ["N", 0.5003, 0.3381, 0.5946], ["N", 0.663, 0.6695, 0.596], ["N", 0.8306, 0.0022, 0.5987], ["N", 0.6663, 0.17, 0.5951], ["N", 0.8313, 0.5032, 0.5961], ["N", 0.9973, 0.8359, 0.5957], ["N", 0.9993, 0.3375, 0.5952], ["Ga", 0.1679, 0.668, 0.5545], ["Ga", 0.3328, 0.9997, 0.5543], ["Ga", 0.166, 0.1678, 0.554], ["Ga", 0.3326, 0.5006, 0.5548], ["Ga", 0.5002, 0.8328, 0.5542], ["Ga", 0.5005, 0.3344, 0.5531], ["Ga", 0.6659, 0.6672, 0.5539], ["Ga", 0.8323, 0.9997, 0.5548], ["Ga", 0.6669, 0.1671, 0.5534], ["Ga", 0.833, 0.5002, 0.5537], ["Ga", 0.9999, 0.8336, 0.5536], ["Ga", 0.0002, 0.3336, 0.5536], ["N", 0.0, 0.5, 0.5399], ["N", 0.1667, 0.8333, 0.5399], ["N", 0.0, 0.0, 0.5399], ["N", 0.1667, 0.3333, 0.5399], ["N", 0.3333, 0.6667, 0.5399], ["N", 0.3333, 0.1667, 0.5399], ["N", 0.5, 0.5, 0.5399], ["N", 0.6667, 0.8333, 0.5399], ["N", 0.5, 0.0, 0.5399], ["N", 0.6667, 0.3333, 0.5399], ["N", 0.8333, 0.6667, 0.5399], ["N", 0.8333, 0.1667, 0.5399], ["Ga", 0.0, 0.5, 0.4973], ["Ga", 0.1667, 0.8333, 0.4973], ["Ga", 0.0, 0.0, 0.4973], ["Ga", 0.1667, 0.3333, 0.4973], ["Ga", 0.3333, 0.6667, 0.4973], ["Ga", 0.3333, 0.1667, 0.4973], ["Ga", 0.5, 0.5, 0.4973], ["Ga", 0.6667, 0.8333, 0.4973], ["Ga", 0.5, 0.0, 0.4973], ["Ga", 0.6667, 0.3333, 0.4973], ["Ga", 0.8333, 0.6667, 0.4973], ["Ga", 0.8333, 0.1667, 0.4973], ["N", 0.1667, 0.6667, 0.4834], ["N", 0.3333, 1.0, 0.4834], ["N", 0.1667, 0.1667, 0.4834], ["N", 0.3333, 0.5, 0.4834], ["N", 0.5, 0.8333, 0.4834], ["N", 0.5, 0.3333, 0.4834], ["N", 0.6667, 0.6667, 0.4834], ["N", 0.8333, 1.0, 0.4834], ["N", 0.6667, 0.1667, 0.4834], ["N", 0.8333, 0.5, 0.4834], ["N", 0.0, 0.8333, 0.4834], ["N", 1.0, 0.3333, 0.4834], ["Ga", 0.1667, 0.6667, 0.4408], ["Ga", 0.3333, 1.0, 0.4408], ["Ga", 0.1667, 0.1667, 0.4408], ["Ga", 0.3333, 0.5, 0.4408], ["Ga", 0.5, 0.8333, 0.4408], ["Ga", 0.5, 0.3333, 0.4408], ["Ga", 0.6667, 0.6667, 0.4408], ["Ga", 0.8333, 1.0, 0.4408], ["Ga", 0.6667, 0.1667, 0.4408], ["Ga", 0.8333, 0.5, 0.4408], ["Ga", 0.0, 0.8333, 0.4408], ["Ga", 1.0, 0.3333, 0.4408], ["N", 0.0, 0.5, 0.4269], ["N", 0.1667, 0.8333, 0.4269], ["N", 0.0, 0.0, 0.4269], ["N", 0.1667, 0.3333, 0.4269], ["N", 0.3333, 0.6667, 0.4269], ["N", 0.3333, 0.1667, 0.4269], ["N", 0.5, 0.5, 0.4269], ["N", 0.6667, 0.8333, 0.4269], ["N", 0.5, 0.0, 0.4269], ["N", 0.6667, 0.3333, 0.4269], ["N", 0.8333, 0.6667, 0.4269], ["N", 0.8333, 0.1667, 0.4269], ["Ga", 0.0, 0.5, 0.3843], ["Ga", 0.1667, 0.8333, 0.3843], ["Ga", 0.0, 0.0, 0.3843], ["Ga", 0.1667, 0.3333, 0.3843], ["Ga", 0.3333, 0.6667, 0.3843], ["Ga", 0.3333, 0.1667, 0.3843], ["Ga", 0.5, 0.5, 0.3843], ["Ga", 0.6667, 0.8333, 0.3843], ["Ga", 0.5, 0.0, 0.3843], ["Ga", 0.6667, 0.3333, 0.3843], ["Ga", 0.8333, 0.6667, 0.3843], ["Ga", 0.8333, 0.1667, 0.3843], ["N", 0.1667, 0.6667, 0.3704], ["N", 0.3333, 1.0, 0.3704], ["N", 0.1667, 0.1667, 0.3704], ["N", 0.3333, 0.5, 0.3704], ["N", 0.5, 0.8333, 0.3704], ["N", 0.5, 0.3333, 0.3704], ["N", 0.6667, 0.6667, 0.3704], ["N", 0.8333, 1.0, 0.3704], ["N", 0.6667, 0.1667, 0.3704], ["N", 0.8333, 0.5, 0.3704], ["N", 0.0, 0.8333, 0.3704], ["N", 1.0, 0.3333, 0.3704], ["H", 0.3333, 1.0, 0.3482], ["H", 0.1667, 0.1667, 0.3482], ["H", 0.3333, 0.5, 0.3482], ["H", 0.5, 0.8333, 0.3482], ["H", 0.6667, 0.6667, 0.3482], ["H", 0.6667, 0.1667, 0.3482], ["H", 0.8333, 0.5, 0.3482], ["H", 0.0, 0.8333, 0.3482], ["H", 1.0, 0.3333, 0.3482], ["Ga", 0.9935, 0.4978, 0.0014], ["Ga", 0.1621, 0.8306, 0.0001], ["Ga", 0.0016, 0.0006, 0.0004], ["Ga", 0.1619, 0.3296, 0.0024], ["Ga", 0.3285, 0.6624, 0.0024], ["Ga", 0.3323, 0.1677, 0.0001], ["Ga", 0.4933, 0.4985, 0.0007], ["Ga", 0.6634, 0.8304, 0.0001], ["Ga", 0.4932, 0.9938, 0.9976], ["Ga", 0.662, 0.333, 0.9995], ["Ga", 0.8298, 0.6666, 0.0032], ["Ga", 0.8312, 0.1677, 0.999], ["N", 0.161, 0.6635, 0.0149], ["N", 0.3304, 0.9996, 0.0132], ["N", 0.1666, 0.1664, 0.0153], ["N", 0.3278, 0.4964, 0.0153], ["N", 0.4982, 0.8316, 0.014], ["N", 0.4974, 0.3335, 0.0143], ["N", 0.661, 0.6636, 0.0148], ["N", 0.8321, 0.9999, 0.0128], ["N", 0.6606, 0.1633, 0.0119], ["N", 0.8268, 0.4978, 0.0153], ["N", 0.9981, 0.833, 0.0145], ["N", 0.9964, 0.3324, 0.0147], ["Ga", 0.1657, 0.6662, 0.0569], ["Ga", 0.3335, 0.0002, 0.0559], ["Ga", 0.1672, 0.1666, 0.057], ["Ga", 0.3329, 0.4995, 0.0572], ["Ga", 0.5003, 0.8338, 0.0563], ["Ga", 0.4999, 0.3334, 0.0564], ["Ga", 0.6655, 0.6662, 0.0569], ["Ga", 0.8335, 0.0003, 0.0558], ["Ga", 0.6656, 0.166, 0.0554], ["Ga", 0.8322, 0.4992, 0.0571], ["Ga", 0.0006, 0.8339, 0.0568], ["Ga", 0.9995, 0.3332, 0.0568], ["N", 0.0, 0.5, 0.0704], ["N", 0.1667, 0.8333, 0.0704], ["N", 0.0, 0.0, 0.0704], ["N", 0.1667, 0.3333, 0.0704], ["N", 0.3333, 0.6667, 0.0704], ["N", 0.3333, 0.1667, 0.0704], ["N", 0.5, 0.5, 0.0704], ["N", 0.6667, 0.8333, 0.0704], ["N", 0.5, 0.0, 0.0704], ["N", 0.6667, 0.3333, 0.0704], ["N", 0.8333, 0.6667, 0.0704], ["N", 0.8333, 0.1667, 0.0704], ["Ga", 0.0, 0.5, 0.113], ["Ga", 0.1667, 0.8333, 0.113], ["Ga", 0.0, 0.0, 0.113], ["Ga", 0.1667, 0.3333, 0.113], ["Ga", 0.3333, 0.6667, 0.113], ["Ga", 0.3333, 0.1667, 0.113], ["Ga", 0.5, 0.5, 0.113], ["Ga", 0.6667, 0.8333, 0.113], ["Ga", 0.5, 0.0, 0.113], ["Ga", 0.6667, 0.3333, 0.113], ["Ga", 0.8333, 0.6667, 0.113], ["Ga", 0.8333, 0.1667, 0.113], ["N", 0.1667, 0.6667, 0.1269], ["N", 0.3333, 1.0, 0.1269], ["N", 0.1667, 0.1667, 0.1269], ["N", 0.3333, 0.5, 0.1269], ["N", 0.5, 0.8333, 0.1269], ["N", 0.5, 0.3333, 0.1269], ["N", 0.6667, 0.6667, 0.1269], ["N", 0.8333, 1.0, 0.1269], ["N", 0.6667, 0.1667, 0.1269], ["N", 0.8333, 0.5, 0.1269], ["N", 0.0, 0.8333, 0.1269], ["N", 1.0, 0.3333, 0.1269], ["Ga", 0.1667, 0.6667, 0.1695], ["Ga", 0.3333, 1.0, 0.1695], ["Ga", 0.1667, 0.1667, 0.1695], ["Ga", 0.3333, 0.5, 0.1695], ["Ga", 0.5, 0.8333, 0.1695], ["Ga", 0.5, 0.3333, 0.1695], ["Ga", 0.6667, 0.6667, 0.1695], ["Ga", 0.8333, 1.0, 0.1695], ["Ga", 0.6667, 0.1667, 0.1695], ["Ga", 0.8333, 0.5, 0.1695], ["Ga", 0.0, 0.8333, 0.1695], ["Ga", 1.0, 0.3333, 0.1695], ["N", 0.0, 0.5, 0.1834], ["N", 0.1667, 0.8333, 0.1834], ["N", 0.0, 0.0, 0.1834], ["N", 0.1667, 0.3333, 0.1834], ["N", 0.3333, 0.6667, 0.1834], ["N", 0.3333, 0.1667, 0.1834], ["N", 0.5, 0.5, 0.1834], ["N", 0.6667, 0.8333, 0.1834], ["N", 0.5, 0.0, 0.1834], ["N", 0.6667, 0.3333, 0.1834], ["N", 0.8333, 0.6667, 0.1834], ["N", 0.8333, 0.1667, 0.1834], ["Ga", 0.0, 0.5, 0.226], ["Ga", 0.1667, 0.8333, 0.226], ["Ga", 0.0, 0.0, 0.226], ["Ga", 0.1667, 0.3333, 0.226], ["Ga", 0.3333, 0.6667, 0.226], ["Ga", 0.3333, 0.1667, 0.226], ["Ga", 0.5, 0.5, 0.226], ["Ga", 0.6667, 0.8333, 0.226], ["Ga", 0.5, 0.0, 0.226], ["Ga", 0.6667, 0.3333, 0.226], ["Ga", 0.8333, 0.6667, 0.226], ["Ga", 0.8333, 0.1667, 0.226], ["N", 0.1667, 0.6667, 0.2399], ["N", 0.3333, 1.0, 0.2399], ["N", 0.1667, 0.1667, 0.2399], ["N", 0.3333, 0.5, 0.2399], ["N", 0.5, 0.8333, 0.2399], ["N", 0.5, 0.3333, 0.2399], ["N", 0.6667, 0.6667, 0.2399], ["N", 0.8333, 1.0, 0.2399], ["N", 0.6667, 0.1667, 0.2399], ["N", 0.8333, 0.5, 0.2399], ["N", 0.0, 0.8333, 0.2399], ["N", 1.0, 0.3333, 0.2399], ["H", 0.3333, 1.0, 0.2621], ["H", 0.1667, 0.1667, 0.2621], ["H", 0.3333, 0.5, 0.2621], ["H", 0.5, 0.8333, 0.2621], ["H", 0.6667, 0.6667, 0.2621], ["H", 0.6667, 0.1667, 0.2621], ["H", 0.8333, 0.5, 0.2621], ["H", 0.0, 0.8333, 0.2621], ["H", 1.0, 0.3333, 0.2621], ["Ti", 0.6654, 0.5218, 0.7295], ["O", 0.2915, 0.3246, 0.8544], ["O", 0.3042, 0.8664, 0.7971], ["O", 0.7108, 0.709, 0.7095], ["O", 0.9429, 0.5889, 0.9115], ["O", 0.0446, 0.7677, 0.8114], ["Ti", 0.4879, 0.3248, 0.6714], ["Ti", 0.3412, 0.5597, 0.7837], ["Ti", 0.2119, 0.7344, 0.8269], ["O", 0.4455, 0.6437, 0.912], ["O", 0.267, 0.3834, 0.8051], ["O", 0.2634, 0.7311, 0.9048], ["O", 0.3638, 0.8866, 0.698], ["O", 0.9796, 0.8559, 0.6951], ["O", 0.1172, 0.8343, 0.6513], ["O", 0.898, 0.9805, 0.811], ["Ti", 0.653, 0.9631, 0.7301], ["O", 0.2336, 0.5893, 0.8102], ["O", 0.1253, 0.5001, 0.7014], ["O", 0.833, 0.671, 0.9622], ["O", 0.0203, 0.0013, 0.6505], ["O", 0.532, 0.7952, 0.7104], ["O", 0.001, 0.5119, 0.6486], ["O", 0.6749, 0.8059, 0.9609], ["O", 0.7718, 0.1963, 0.8416], ["O", 0.0227, 0.2108, 0.8419], ["O", 0.2965, 0.9939, 0.7441], ["O", 0.6655, 0.036, 0.6936], ["Ti", 0.3736, 0.6805, 0.8763], ["O", 0.516, 0.4988, 0.6503], ["O", 0.5104, 0.6626, 0.8546], ["Ti", 0.1938, 0.0623, 0.7647], ["O", 0.086, 0.665, 0.8589], ["Ti", 0.3498, 0.2641, 0.8181], ["O", 0.3735, 0.1593, 0.8474], ["Ti", 0.0027, 0.2891, 0.9361], ["Ti", 0.7247, 0.7181, 0.9358], ["O", 0.5105, 0.4914, 0.7493], ["Ti", 0.3357, 0.8513, 0.76], ["O", 0.0137, 0.885, 0.7653], ["Ti", 0.3244, 0.5071, 0.9348], ["O", 0.3485, 0.2019, 0.9598], ["O", 0.8299, 0.0038, 0.8738], ["P", 0.0797, 0.9283, 0.6691], ["O", 0.6494, 0.4833, 0.6914], ["P", 0.867, 0.3524, 0.8492], ["O", 0.38, 0.3063, 0.7056], ["O", 0.5194, 0.9394, 0.7575], ["O", 0.8573, 0.1958, 0.9597], ["P", 0.8064, 0.3141, 0.7325], ["O", 0.1807, 0.0779, 0.807], ["O", 0.1263, 0.3445, 0.6508], ["Ti", 0.3304, 0.3328, 0.7408], ["P", 0.6039, 0.7321, 0.8279], ["Ti", 0.0749, 0.5728, 0.891], ["O", 0.3126, 0.6452, 0.9623], ["Ti", 0.8745, 0.8359, 0.7284], ["O", 0.639, 0.8001, 0.6535], ["Ti", 0.5039, 0.3627, 0.9349], ["O", 0.8636, 0.8417, 0.9132], ["O", 0.3248, 0.3477, 0.9174], ["O", 0.1702, 0.8036, 0.961], ["O", 0.6504, 0.3603, 0.9593], ["O", 0.925, 0.374, 0.8807], ["Ti", 0.8285, 0.5191, 0.9421], ["Ti", 0.3568, 0.0351, 0.7046], ["Ti", 0.8307, 0.0596, 0.8374], ["O", 0.0186, 0.1586, 0.9158], ["O", 0.4919, 0.2682, 0.9025], ["Ti", 0.155, 0.3841, 0.8361], ["O", 0.3559, 0.2171, 0.647], ["O", 0.5196, 0.6668, 0.7997], ["O", 0.0254, 0.9331, 0.8586], ["O", 0.9927, 0.4173, 0.8284], ["O", 0.2178, 0.5195, 0.8683], ["Ti", 0.671, 0.6536, 0.6693], ["O", 0.3583, 0.2398, 0.7734], ["O", 0.95, 0.4063, 0.748], ["O", 0.1351, 0.4665, 0.9222], ["O", 0.7794, 0.4267, 0.8474], ["O", 0.4588, 0.9452, 0.9588], ["O", 0.5249, 0.1832, 0.6938], ["O", 0.5397, 0.0126, 0.6485], ["O", 0.8359, 0.6633, 0.7458], ["Ti", 0.308, 0.7968, 0.9434], ["O", 0.323, 0.6722, 0.7561], ["Ti", 0.9768, 0.6968, 0.7735], ["O", 0.1512, 0.1525, 0.7402], ["Ti", 0.0201, 0.9256, 0.8197], ["O", 0.8341, 0.3181, 0.699], ["O", 0.5369, 0.3973, 0.8165], ["Ti", 0.0089, 0.385, 0.6692], ["O", 0.1113, 0.6857, 0.7537], ["O", 0.6616, 0.5354, 0.9219], ["O", 0.3596, 0.8019, 0.8509], ["O", 0.184, 0.0773, 0.9029], ["O", 0.8229, 0.5416, 0.7921], ["Ti", 0.6716, 0.1751, 0.6693], ["Ti", 0.1375, 0.5267, 0.7381], ["O", 0.722, 0.6933, 0.8293], ["Ti", 0.971, 0.9906, 0.8909], ["O", 0.362, 0.7135, 0.6521], ["Ti", 0.3335, 0.2195, 0.88], ["O", 0.8142, 0.6824, 0.6487], ["O", 0.1519, 0.3112, 0.9613], ["O", 0.8385, 0.2189, 0.6494], ["O", 0.653, 0.8871, 0.8287], ["O", 0.2314, 0.4281, 0.7513], ["O", 0.7146, 0.3802, 0.7389], ["O", 0.9398, 0.4758, 0.9628], ["O", 0.0617, 0.0236, 0.9625], ["O", 0.8031, 0.9407, 0.7402], ["Ti", 0.7171, 0.5164, 0.822], ["O", 0.4631, 0.4955, 0.9607], ["Ti", 0.4968, 0.844, 0.6749], ["Ti", 0.1802, 0.1584, 0.9392], ["O", 0.6387, 0.3094, 0.6487], ["O", 0.7441, 0.1672, 0.7441], ["O", 0.2118, 0.035, 0.6854]]}, "structure_after_r2scan": {"lattice_angstrom": [[9.567, 5.524, 0.0], [-9.567, 5.524, 0.0], [0.0, 0.0, 45.971]], "sites_fractional": [["Ga", 0.9999, 0.5017, 0.6093], ["Ga", 0.1615, 0.8327, 0.6112], ["Ga", 0.0018, 0.0002, 0.6106], ["Ga", 0.1628, 0.3341, 0.6118], ["Ga", 0.3353, 0.6698, 0.6122], ["Ga", 0.3344, 0.1713, 0.6095], ["Ga", 0.4989, 0.4981, 0.61], ["Ga", 0.6632, 0.8291, 0.6122], ["Ga", 0.5024, 0.9996, 0.6086], ["Ga", 0.6648, 0.3317, 0.6089], ["Ga", 0.8316, 0.6668, 0.6085], ["Ga", 0.8347, 0.1716, 0.6096], ["N", 0.1686, 0.6705, 0.5973], ["N", 0.3317, 0.9996, 0.5978], ["N", 0.1652, 0.1687, 0.5968], ["N", 0.3316, 0.5001, 0.5979], ["N", 0.5015, 0.8324, 0.5959], ["N", 0.5009, 0.335, 0.5949], ["N", 0.6638, 0.6664, 0.5958], ["N", 0.8324, 0.9995, 0.5988], ["N", 0.6674, 0.1671, 0.5949], ["N", 0.8321, 0.4998, 0.5962], ["N", 0.9987, 0.8342, 0.5956], ["N", 0.0001, 0.3355, 0.5952], ["Ga", 0.1677, 0.6676, 0.5545], ["Ga", 0.3329, 0.9998, 0.5544], ["Ga", 0.1663, 0.1675, 0.5543], ["Ga", 0.3328, 0.5, 0.5548], ["Ga", 0.5004, 0.8326, 0.554], ["Ga", 0.5004, 0.334, 0.5533], ["Ga", 0.6658, 0.6668, 0.5538], ["Ga", 0.8327, 0.9994, 0.5549], ["Ga", 0.6671, 0.1669, 0.5533], ["Ga", 0.8331, 0.4997, 0.5537], ["Ga", 0.0001, 0.8337, 0.5536], ["Ga", 0.0004, 0.3336, 0.5536], ["N", 0.0, 0.5, 0.5399], ["N", 0.1667, 0.8333, 0.5399], ["N", 0.0, 0.0, 0.5399], ["N", 0.1667, 0.3333, 0.5399], ["N", 0.3333, 0.6667, 0.5399], ["N", 0.3333, 0.1667, 0.5399], ["N", 0.5, 0.5, 0.5399], ["N", 0.6667, 0.8333, 0.5399], ["N", 0.5, 0.0, 0.5399], ["N", 0.6667, 0.3333, 0.5399], ["N", 0.8333, 0.6667, 0.5399], ["N", 0.8333, 0.1667, 0.5399], ["Ga", 0.0, 0.5, 0.4973], ["Ga", 0.1667, 0.8333, 0.4973], ["Ga", 0.0, 0.0, 0.4973], ["Ga", 0.1667, 0.3333, 0.4973], ["Ga", 0.3333, 0.6667, 0.4973], ["Ga", 0.3333, 0.1667, 0.4973], ["Ga", 0.5, 0.5, 0.4973], ["Ga", 0.6667, 0.8333, 0.4973], ["Ga", 0.5, 0.0, 0.4973], ["Ga", 0.6667, 0.3333, 0.4973], ["Ga", 0.8333, 0.6667, 0.4973], ["Ga", 0.8333, 0.1667, 0.4973], ["N", 0.1667, 0.6667, 0.4834], ["N", 0.3333, 1.0, 0.4834], ["N", 0.1667, 0.1667, 0.4834], ["N", 0.3333, 0.5, 0.4834], ["N", 0.5, 0.8333, 0.4834], ["N", 0.5, 0.3333, 0.4834], ["N", 0.6667, 0.6667, 0.4834], ["N", 0.8333, 1.0, 0.4834], ["N", 0.6667, 0.1667, 0.4834], ["N", 0.8333, 0.5, 0.4834], ["N", 0.0, 0.8333, 0.4834], ["N", 1.0, 0.3333, 0.4834], ["Ga", 0.1667, 0.6667, 0.4408], ["Ga", 0.3333, 1.0, 0.4408], ["Ga", 0.1667, 0.1667, 0.4408], ["Ga", 0.3333, 0.5, 0.4408], ["Ga", 0.5, 0.8333, 0.4408], ["Ga", 0.5, 0.3333, 0.4408], ["Ga", 0.6667, 0.6667, 0.4408], ["Ga", 0.8333, 1.0, 0.4408], ["Ga", 0.6667, 0.1667, 0.4408], ["Ga", 0.8333, 0.5, 0.4408], ["Ga", 0.0, 0.8333, 0.4408], ["Ga", 1.0, 0.3333, 0.4408], ["N", 0.0, 0.5, 0.4269], ["N", 0.1667, 0.8333, 0.4269], ["N", 0.0, 0.0, 0.4269], ["N", 0.1667, 0.3333, 0.4269], ["N", 0.3333, 0.6667, 0.4269], ["N", 0.3333, 0.1667, 0.4269], ["N", 0.5, 0.5, 0.4269], ["N", 0.6667, 0.8333, 0.4269], ["N", 0.5, 0.0, 0.4269], ["N", 0.6667, 0.3333, 0.4269], ["N", 0.8333, 0.6667, 0.4269], ["N", 0.8333, 0.1667, 0.4269], ["Ga", 0.0, 0.5, 0.3843], ["Ga", 0.1667, 0.8333, 0.3843], ["Ga", 0.0, 0.0, 0.3843], ["Ga", 0.1667, 0.3333, 0.3843], ["Ga", 0.3333, 0.6667, 0.3843], ["Ga", 0.3333, 0.1667, 0.3843], ["Ga", 0.5, 0.5, 0.3843], ["Ga", 0.6667, 0.8333, 0.3843], ["Ga", 0.5, 0.0, 0.3843], ["Ga", 0.6667, 0.3333, 0.3843], ["Ga", 0.8333, 0.6667, 0.3843], ["Ga", 0.8333, 0.1667, 0.3843], ["N", 0.1667, 0.6667, 0.3704], ["N", 0.3333, 1.0, 0.3704], ["N", 0.1667, 0.1667, 0.3704], ["N", 0.3333, 0.5, 0.3704], ["N", 0.5, 0.8333, 0.3704], ["N", 0.5, 0.3333, 0.3704], ["N", 0.6667, 0.6667, 0.3704], ["N", 0.8333, 1.0, 0.3704], ["N", 0.6667, 0.1667, 0.3704], ["N", 0.8333, 0.5, 0.3704], ["N", 0.0, 0.8333, 0.3704], ["N", 1.0, 0.3333, 0.3704], ["H", 0.3333, 1.0, 0.3482], ["H", 0.1667, 0.1667, 0.3482], ["H", 0.3333, 0.5, 0.3482], ["H", 0.5, 0.8333, 0.3482], ["H", 0.6667, 0.6667, 0.3482], ["H", 0.6667, 0.1667, 0.3482], ["H", 0.8333, 0.5, 0.3482], ["H", 0.0, 0.8333, 0.3482], ["H", 1.0, 0.3333, 0.3482], ["Ga", 0.9961, 0.4981, 0.0003], ["Ga", 0.1676, 0.8309, 0.9992], ["Ga", 0.0051, 0.0007, 0.9998], ["Ga", 0.1663, 0.3308, 0.0023], ["Ga", 0.3334, 0.6632, 0.0023], ["Ga", 0.3369, 0.1688, 0.0002], ["Ga", 0.4999, 0.5, 0.0007], ["Ga", 0.6669, 0.831, 0.9998], ["Ga", 0.499, 0.9957, 0.9981], ["Ga", 0.6671, 0.3345, 0.9992], ["Ga", 0.8326, 0.6676, 0.0015], ["Ga", 0.836, 0.1684, 0.9988], ["N", 0.165, 0.6634, 0.0142], ["N", 0.3344, 0.0001, 0.013], ["N", 0.1699, 0.1667, 0.0149], ["N", 0.3332, 0.4971, 0.0149], ["N", 0.5018, 0.8324, 0.0142], ["N", 0.5023, 0.3346, 0.0142], ["N", 0.6659, 0.6653, 0.0147], ["N", 0.836, 0.0003, 0.0126], ["N", 0.6662, 0.1653, 0.0119], ["N", 0.831, 0.4998, 0.0147], ["N", 0.0023, 0.8329, 0.0136], ["N", 0.0007, 0.3339, 0.0144], ["Ga", 0.1659, 0.6661, 0.0565], ["Ga", 0.3337, 0.0, 0.0558], ["Ga", 0.1673, 0.1665, 0.0569], ["Ga", 0.3335, 0.4996, 0.0571], ["Ga", 0.5008, 0.8339, 0.0564], ["Ga", 0.5006, 0.3336, 0.0564], ["Ga", 0.6664, 0.6665, 0.0568], ["Ga", 0.8339, 0.0002, 0.0557], ["Ga", 0.6664, 0.1664, 0.0555], ["Ga", 0.8327, 0.4998, 0.0567], ["Ga", 0.0008, 0.8335, 0.0563], ["Ga", 0.9999, 0.3336, 0.0566], ["N", 0.0, 0.5, 0.0704], ["N", 0.1667, 0.8333, 0.0704], ["N", 0.0, 0.0, 0.0704], ["N", 0.1667, 0.3333, 0.0704], ["N", 0.3333, 0.6667, 0.0704], ["N", 0.3333, 0.1667, 0.0704], ["N", 0.5, 0.5, 0.0704], ["N", 0.6667, 0.8333, 0.0704], ["N", 0.5, 0.0, 0.0704], ["N", 0.6667, 0.3333, 0.0704], ["N", 0.8333, 0.6667, 0.0704], ["N", 0.8333, 0.1667, 0.0704], ["Ga", 0.0, 0.5, 0.113], ["Ga", 0.1667, 0.8333, 0.113], ["Ga", 0.0, 0.0, 0.113], ["Ga", 0.1667, 0.3333, 0.113], ["Ga", 0.3333, 0.6667, 0.113], ["Ga", 0.3333, 0.1667, 0.113], ["Ga", 0.5, 0.5, 0.113], ["Ga", 0.6667, 0.8333, 0.113], ["Ga", 0.5, 0.0, 0.113], ["Ga", 0.6667, 0.3333, 0.113], ["Ga", 0.8333, 0.6667, 0.113], ["Ga", 0.8333, 0.1667, 0.113], ["N", 0.1667, 0.6667, 0.1269], ["N", 0.3333, 1.0, 0.1269], ["N", 0.1667, 0.1667, 0.1269], ["N", 0.3333, 0.5, 0.1269], ["N", 0.5, 0.8333, 0.1269], ["N", 0.5, 0.3333, 0.1269], ["N", 0.6667, 0.6667, 0.1269], ["N", 0.8333, 1.0, 0.1269], ["N", 0.6667, 0.1667, 0.1269], ["N", 0.8333, 0.5, 0.1269], ["N", 0.0, 0.8333, 0.1269], ["N", 1.0, 0.3333, 0.1269], ["Ga", 0.1667, 0.6667, 0.1695], ["Ga", 0.3333, 1.0, 0.1695], ["Ga", 0.1667, 0.1667, 0.1695], ["Ga", 0.3333, 0.5, 0.1695], ["Ga", 0.5, 0.8333, 0.1695], ["Ga", 0.5, 0.3333, 0.1695], ["Ga", 0.6667, 0.6667, 0.1695], ["Ga", 0.8333, 1.0, 0.1695], ["Ga", 0.6667, 0.1667, 0.1695], ["Ga", 0.8333, 0.5, 0.1695], ["Ga", 0.0, 0.8333, 0.1695], ["Ga", 1.0, 0.3333, 0.1695], ["N", 0.0, 0.5, 0.1834], ["N", 0.1667, 0.8333, 0.1834], ["N", 0.0, 0.0, 0.1834], ["N", 0.1667, 0.3333, 0.1834], ["N", 0.3333, 0.6667, 0.1834], ["N", 0.3333, 0.1667, 0.1834], ["N", 0.5, 0.5, 0.1834], ["N", 0.6667, 0.8333, 0.1834], ["N", 0.5, 0.0, 0.1834], ["N", 0.6667, 0.3333, 0.1834], ["N", 0.8333, 0.6667, 0.1834], ["N", 0.8333, 0.1667, 0.1834], ["Ga", 0.0, 0.5, 0.226], ["Ga", 0.1667, 0.8333, 0.226], ["Ga", 0.0, 0.0, 0.226], ["Ga", 0.1667, 0.3333, 0.226], ["Ga", 0.3333, 0.6667, 0.226], ["Ga", 0.3333, 0.1667, 0.226], ["Ga", 0.5, 0.5, 0.226], ["Ga", 0.6667, 0.8333, 0.226], ["Ga", 0.5, 0.0, 0.226], ["Ga", 0.6667, 0.3333, 0.226], ["Ga", 0.8333, 0.6667, 0.226], ["Ga", 0.8333, 0.1667, 0.226], ["N", 0.1667, 0.6667, 0.2399], ["N", 0.3333, 1.0, 0.2399], ["N", 0.1667, 0.1667, 0.2399], ["N", 0.3333, 0.5, 0.2399], ["N", 0.5, 0.8333, 0.2399], ["N", 0.5, 0.3333, 0.2399], ["N", 0.6667, 0.6667, 0.2399], ["N", 0.8333, 1.0, 0.2399], ["N", 0.6667, 0.1667, 0.2399], ["N", 0.8333, 0.5, 0.2399], ["N", 0.0, 0.8333, 0.2399], ["N", 1.0, 0.3333, 0.2399], ["H", 0.3333, 1.0, 0.2621], ["H", 0.1667, 0.1667, 0.2621], ["H", 0.3333, 0.5, 0.2621], ["H", 0.5, 0.8333, 0.2621], ["H", 0.6667, 0.6667, 0.2621], ["H", 0.6667, 0.1667, 0.2621], ["H", 0.8333, 0.5, 0.2621], ["H", 0.0, 0.8333, 0.2621], ["H", 1.0, 0.3333, 0.2621], ["Ti", 0.6468, 0.5017, 0.7286], ["O", 0.3122, 0.3191, 0.8537], ["O", 0.2855, 0.8134, 0.8], ["O", 0.6981, 0.6869, 0.7099], ["O", 0.9661, 0.5977, 0.9114], ["O", 0.0116, 0.742, 0.8092], ["Ti", 0.4961, 0.3146, 0.6718], ["Ti", 0.3838, 0.5446, 0.7781], ["Ti", 0.2343, 0.6867, 0.8302], ["O", 0.4918, 0.6463, 0.9137], ["O", 0.3101, 0.3701, 0.8021], ["O", 0.3004, 0.7351, 0.9053], ["O", 0.3629, 0.8724, 0.6943], ["O", 0.9694, 0.8388, 0.6938], ["O", 0.1194, 0.8292, 0.6512], ["O", 0.9245, 0.9747, 0.8098], ["Ti", 0.6485, 0.9452, 0.7304], ["O", 0.2723, 0.5618, 0.8088], ["O", 0.1197, 0.4776, 0.7031], ["O", 0.8266, 0.6662, 0.9607], ["O", 0.0268, 0.9978, 0.6509], ["O", 0.5305, 0.7812, 0.7099], ["O", 0.0003, 0.5015, 0.6491], ["O", 0.6736, 0.8048, 0.9607], ["O", 0.8176, 0.2175, 0.8387], ["O", 0.0536, 0.2185, 0.8327], ["O", 0.2993, 0.9597, 0.7453], ["O", 0.664, 0.0205, 0.6934], ["Ti", 0.411, 0.6845, 0.8766], ["O", 0.5213, 0.4905, 0.6502], ["O", 0.5424, 0.6595, 0.8542], ["Ti", 0.197, 0.0301, 0.7651], ["O", 0.1177, 0.6763, 0.8605], ["Ti", 0.3702, 0.2428, 0.8164], ["O", 0.3739, 0.1347, 0.8486], ["Ti", 0.0155, 0.2949, 0.9362], ["Ti", 0.6865, 0.7008, 0.9332], ["O", 0.4968, 0.4881, 0.7541], ["Ti", 0.3306, 0.8148, 0.7628], ["O", 0.0185, 0.8592, 0.7586], ["Ti", 0.3432, 0.5084, 0.9349], ["O", 0.3552, 0.2016, 0.9599], ["O", 0.8692, 0.0343, 0.8723], ["P", 0.079, 0.9189, 0.6697], ["O", 0.6623, 0.4749, 0.6902], ["P", 0.9097, 0.3709, 0.8482], ["O", 0.4126, 0.3182, 0.7094], ["O", 0.5147, 0.9098, 0.759], ["O", 0.8723, 0.1966, 0.9597], ["P", 0.7951, 0.2978, 0.7324], ["O", 0.1939, 0.0455, 0.8066], ["O", 0.1246, 0.3359, 0.6507], ["Ti", 0.3256, 0.3046, 0.743], ["P", 0.6317, 0.7321, 0.827], ["Ti", 0.102, 0.5819, 0.8932], ["O", 0.3337, 0.651, 0.9619], ["Ti", 0.87, 0.8155, 0.7286], ["O", 0.6431, 0.7912, 0.6528], ["Ti", 0.5174, 0.3571, 0.9343], ["O", 0.8298, 0.8282, 0.9112], ["O", 0.339, 0.3509, 0.9174], ["O", 0.1859, 0.8061, 0.9601], ["O", 0.6612, 0.3587, 0.9589], ["O", 0.9641, 0.3854, 0.8799], ["Ti", 0.8372, 0.527, 0.9409], ["Ti", 0.3552, 0.0137, 0.7055], ["Ti", 0.8649, 0.0703, 0.8347], ["O", 0.0298, 0.1646, 0.9162], ["O", 0.4939, 0.2503, 0.9031], ["Ti", 0.2023, 0.3878, 0.8329], ["O", 0.3566, 0.2097, 0.6483], ["O", 0.5465, 0.6751, 0.7987], ["O", 0.0271, 0.9156, 0.8626], ["O", 0.0383, 0.4474, 0.8282], ["O", 0.2536, 0.5325, 0.8657], ["Ti", 0.6751, 0.644, 0.6691], ["O", 0.3715, 0.2111, 0.7725], ["O", 0.9379, 0.3828, 0.7481], ["O", 0.1606, 0.4729, 0.9213], ["O", 0.8179, 0.4409, 0.8478], ["O", 0.4775, 0.9532, 0.9589], ["O", 0.5187, 0.1649, 0.6929], ["O", 0.5457, 0.0018, 0.6474], ["O", 0.8154, 0.6386, 0.7468], ["Ti", 0.3294, 0.8036, 0.9438], ["O", 0.3281, 0.6445, 0.7541], ["Ti", 0.9674, 0.6698, 0.7722], ["O", 0.1614, 0.1287, 0.7402], ["Ti", 0.0274, 0.9061, 0.8233], ["O", 0.8257, 0.3028, 0.6989], ["O", 0.5569, 0.3723, 0.818], ["Ti", 0.0077, 0.3742, 0.6697], ["O", 0.1109, 0.659, 0.7547], ["O", 0.6693, 0.5217, 0.9193], ["O", 0.3971, 0.7946, 0.8499], ["O", 0.187, 0.0746, 0.9038], ["O", 0.8203, 0.5035, 0.7897], ["Ti", 0.6722, 0.1611, 0.6698], ["Ti", 0.132, 0.4971, 0.7401], ["O", 0.7451, 0.687, 0.8264], ["Ti", 0.9717, 0.9807, 0.8932], ["O", 0.3661, 0.7021, 0.6512], ["Ti", 0.3407, 0.206, 0.8799], ["O", 0.8181, 0.6756, 0.648], ["O", 0.1684, 0.3202, 0.9611], ["O", 0.8383, 0.2091, 0.6493], ["O", 0.6864, 0.8881, 0.8293], ["O", 0.2228, 0.3961, 0.7517], ["O", 0.7036, 0.3653, 0.7378], ["O", 0.9485, 0.4772, 0.9614], ["O", 0.0636, 0.024, 0.9615], ["O", 0.802, 0.9251, 0.739], ["Ti", 0.7371, 0.5067, 0.8212], ["O", 0.4862, 0.5018, 0.9601], ["Ti", 0.5008, 0.8323, 0.6739], ["Ti", 0.1889, 0.1609, 0.9396], ["O", 0.6382, 0.2966, 0.6485], ["O", 0.7254, 0.1489, 0.7433], ["O", 0.2088, 0.0197, 0.6877]]}, "definitions": "The barrier for holes is the channel's valence edge less the insulator's, and that for electrons is the insulator's conduction edge less the channel's. By our own rule, the glass's valence edge passes over one filled level for every 20 anions, which in oxides usually puts it 0.2 to 0.7 eV under the highest, and with nitrogen can put it further. Its conduction edge passes over up to as many empty levels that are spread over fewer than ten atoms.", "run_times": ["r²SCAN and HSE06 on the channel's crystal (4 atoms): 11 s on 16 vCPUs (Intel Xeon).", "melt, quench and vibrations of the glass with PET-MAD, 6 runs (107 atoms): 1,741 to 2,108 s each on 4 vCPUs (AMD EPYC).", "r²SCAN relaxation of the glass in the DFT code, 6 runs (107 atoms): 352 to 681 s each on 16 vCPUs (AMD EPYC, Intel Xeon).", "levels of the glass in the DFT code, once with HSE06 and twice with dielectric-dependent PBE0, 6 runs (107 atoms): 315 to 547 s each on 16 vCPUs (AMD EPYC, Intel Xeon).", "melt and quench of the insulator on the channel with PET-MAD, 10 runs (287 atoms): 786 to 1,757 s each on 16 vCPUs (AMD EPYC, Intel Xeon).", "r²SCAN relaxation of the stack in the DFT code, 10 runs (377 atoms): 444 to 1,062 s each on 16 vCPUs (AMD EPYC, Intel Xeon)."]}